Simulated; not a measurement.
{"material": "amorphous SiO₂/largely crystalline HfO₂ with an oxide layer of 75% Ga and 25% Ba", "family": "dipole layers between amorphous silica and largely crystalline hafnia", "design": {"dopant": "Ga", "codopant": "Ba", "share": 25}, "added_cations_1e14_per_cm2": {"Ba": 1.81, "Ga": 5.44}, "method": "Learned potentials made this structure. NEP89 quenched the two films, and PET-MAD relaxed them, and then, with every mass set to 25 u, melted the middle of the stack at 5000 K, held it at 3200 K for 4.5 ps, cooled it to 1400 K in 9 ps and then to 100 K, and relaxed it. r²SCAN at 500 eV (PAW, Γ point, dipole correction) then relaxed it for up to 12 steps, towards 0.12 eV/Å. Atoms tagged 0 stayed where the potentials put them, and those tagged 2 moved as one body. The undoped stacks' and crystalline oxides' values were calculated beforehand in the DFT code, with the same PAW files. A threshold shift is the vacuum step of a blank, which is the same stack with a layer of HfO₂, less this stack's.", "check_against_measurements": "This method missed its check: for six elements, differences between mean shifts were 0.32 V off, where 0.25 was allowed and predicting no change gives 0.44. That supports a large change's direction, and not its size. The other quantities are unchecked. No measured shift was compared for Ba. No measured shift was compared for Ga.", "limits": "There is no silicon channel, gate metal or fixed charge, and the layer was put at the interface by hand. The potentials have no explicit long-range electrostatics. PET-MAD's energies favour large dipoles more than r²SCAN's do, so it probably exaggerates differences between layers. The slab's free faces can set its gap. The melt's height is fixed by an assumed volume for each oxide, which the added thickness mostly repeats.", "note": "This is one small glass. Its step scatters from glass to glass by 0.6 to 1.2 V, depending on the layer, so only the mean of many is a prediction. A state's shares are as the DFT code divides it among the atoms, and another division would give other shares.", "zero_of_the_shifts": "The blank only adds HfO₂ to HfO₂, which should shift nothing, yet its vacuum step lies 0.26 ± 0.05 V from that of the stack with no layer, for an unknown cause. So the zero of these shifts is unsure by about that much, and those from the blank were mostly more negative than the measured ones.", "threshold_shift_of_all_cells_V": {"mean": -0.39, "standard_error": 0.079, "cells": 128, "mean_from_the_stack_with_no_layer": -0.126}, "r2SCAN": {"vacuum_step_hafnia_less_silica_eV": -2.027, "slab_gap_eV": 4.094, "highest_filled_state_shares": {"Si": 0.03, "O": 0.96, "Hf": 0.0, "Ga": 0.0, "Ba": 0.0}, "lowest_empty_state_shares": {"Si": 0.02, "O": 0.48, "Hf": 0.37, "Ga": 0.11, "Ba": 0.01}, "threshold_shift_V": 0.631, "largest_force_left_eV_per_angstrom": 0.472, "dopants": {"Ba": {"effective_coordination_number": 6.23, "oxygen_bond_angstrom": 2.799, "share_of_its_oxygens_on_Si": 0.31, "share_of_its_oxygens_on_Hf": 0.54}, "Ga": {"effective_coordination_number": 3.76, "oxygen_bond_angstrom": 1.856, "share_of_its_oxygens_on_Si": 0.53, "share_of_its_oxygens_on_Hf": 0.37}}, "Si_O_Si_bridges": 42, "oxygens_on_one_Si": 12, "O_O_bonds": 0}, "structure_from_the_learned_potentials": {"cell_angstrom": [10.5, 10.5, 29.0], "elements": "Si O O Si O O O O O O O O O O Si O O O O Si O Si O Si O O O Si O O Si O Si Si O O O O O Si O O Si Si Si Si Si O O O O O O Si Si O O O Si Si Si Si O O O O O O Si Si O O O O Hf O O Hf Hf O O Hf O O O O O Hf Hf O O Hf Hf O O Hf O O O O O Hf O O O Hf Hf Hf O O Hf O O O Hf O O O O O O O O Hf O Hf Hf Hf Hf O O O O O O O O Hf Hf Hf Hf O O O Ga Ba Ga O O Ga O Ga O O O O O O Ga O Ga Ba O", "tags": "1001111100110100100000001010110110011001000101000001100100111100111110012212212222211111122211212111212122211212122211221122112121112212122211111111111111111111111", "positions_angstrom": [[5.274, 5.202, 10.202], [6.033, 1.217, 6.484], [3.886, 8.082, 8.8], [3.484, 2.114, 15.976], [2.338, 10.351, 14.349], [0.361, 7.036, 14.347], [10.06, 0.819, 9.8], [6.643, 5.067, 11.162], [4.447, 2.524, 8.211], [1.002, 2.716, 5.447], [2.502, 3.309, 12.545], [4.22, 1.417, 12.081], [8.086, 0.843, 8.17], [1.375, 7.75, 9.884], [3.244, 1.565, 8.74], [6.092, 9.52, 8.016], [0.256, 4.532, 13.391], [9.304, 9.105, 8.219], [6.905, 5.936, 6.213], [1.547, 9.244, 6.051], [5.449, 5.414, 8.463], [9.769, 4.477, 8.68], [0.288, 3.91, 7.58], [2.596, 6.413, 6.174], [6.621, 0.346, 12.214], [10.462, 9.365, 5.772], [8.072, 9.682, 10.354], [6.982, 0.121, 7.186], [6.664, 3.472, 15.777], [4.417, 3.877, 10.681], [2.14, 1.703, 6.062], [7.922, 5.052, 13.707], [3.515, 2.71, 11.419], [4.805, 9.402, 8.987], [7.857, 9.764, 6.118], [9.038, 3.27, 9.451], [4.15, 8.881, 13.148], [8.753, 5.523, 7.99], [1.642, 5.239, 5.576], [0.881, 3.166, 12.745], [5.622, 3.816, 6.312], [9.032, 7.354, 6.155], [8.516, 5.862, 6.426], [7.445, 1.639, 12.738], [4.952, 2.414, 6.66], [9.673, 2.234, 10.535], [9.152, 8.893, 6.584], [4.192, 6.049, 6.155], [2.104, 0.169, 5.51], [2.278, 7.878, 5.469], [9.487, 4.816, 5.565], [2.718, 2.025, 10.162], [1.697, 6.155, 11.974], [5.515, 5.344, 6.827], [2.284, 7.912, 8.552], [5.391, 9.344, 10.504], [2.138, 6.531, 7.729], [2.01, 1.713, 7.698], [8.933, 10.358, 9.164], [0.377, 6.133, 13.043], [0.679, 6.522, 10.712], [6.663, 4.602, 12.756], [3.814, 0.082, 8.578], [1.738, 9.137, 7.655], [0.195, 5.384, 9.682], [0.39, 3.006, 11.198], [4.554, 6.522, 10.806], [7.796, 1.218, 14.264], [6.83, 9.527, 11.34], [0.465, 4.179, 5.99], [3.65, 2.209, 5.713], [6.788, 8.213, 12.27], [7.36, 10.137, 23.486], [2.112, 3.126, 23.504], [7.723, 8.415, 19.411], [2.113, 10.13, 23.491], [4.556, 6.622, 23.553], [2.393, 8.388, 19.304], [5.985, 3.126, 22.012], [9.8, 3.129, 23.55], [7.36, 3.133, 23.48], [0.74, 10.131, 22.02], [9.802, 6.633, 23.543], [1.069, 1.338, 17.96], [3.579, 10.226, 19.471], [1.078, 8.227, 17.778], [3.452, 3.248, 19.296], [5.107, 3.116, 18.203], [7.463, 4.936, 19.494], [2.112, 6.633, 23.502], [4.556, 3.12, 23.547], [0.742, 3.132, 22.029], [2.03, 4.891, 19.466], [0.737, 4.893, 17.896], [10.125, 4.88, 21.734], [5.203, 10.113, 17.978], [2.148, 8.378, 21.54], [6.022, 4.911, 18.055], [6.323, 10.119, 19.777], [6.39, 8.353, 17.886], [7.397, 8.38, 21.535], [10.089, 6.667, 17.866], [10.123, 8.382, 21.728], [0.991, 6.66, 19.889], [2.152, 4.883, 21.547], [8.655, 8.381, 23.117], [3.404, 1.373, 23.125], [7.761, 1.362, 19.42], [3.839, 8.504, 17.716], [7.398, 4.888, 21.531], [2.397, 1.356, 19.411], [4.555, 10.123, 23.55], [9.025, 8.477, 17.715], [9.801, 10.131, 23.543], [8.651, 1.381, 23.114], [7.395, 1.381, 21.528], [9.04, 1.245, 17.87], [6.245, 6.702, 19.891], [10.124, 1.384, 21.73], [4.869, 1.374, 21.728], [1.065, 10.039, 19.79], [8.778, 6.51, 19.384], [4.874, 4.877, 21.737], [3.404, 8.372, 23.126], [6.273, 3.17, 19.95], [5.069, 6.814, 17.985], [8.652, 4.88, 23.117], [10.29, 10.112, 17.998], [5.986, 10.126, 22.017], [0.972, 3.107, 19.899], [3.823, 1.356, 17.444], [0.348, 1.865, 13.501], [2.148, 1.385, 21.54], [4.872, 8.374, 21.735], [8.851, 10.094, 19.679], [7.362, 6.632, 23.496], [8.722, 3.4, 19.106], [0.743, 6.631, 22.025], [5.991, 6.627, 22.022], [3.407, 4.874, 23.13], [10.267, 2.944, 17.796], [8.814, 5.921, 16.533], [4.822, 6.308, 16.098], [3.423, 6.372, 19.096], [3.812, 0.231, 13.368], [8.252, 8.735, 15.075], [5.257, 4.715, 15.307], [10.425, 10.249, 15.946], [5.311, 5.13, 13.533], [4.973, 7.775, 11.996], [9.936, 6.762, 11.789], [0.929, 0.903, 14.908], [6.287, 1.522, 18.058], [4.096, 3.615, 16.37], [6.55, 2.97, 12.764], [1.945, 2.269, 15.696], [9.599, 3.28, 16.046], [8.617, 1.86, 11.68], [6.43, 1.534, 15.453], [4.536, 1.526, 14.853], [8.409, 4.456, 15.39], [2.586, 7.959, 15.158], [6.166, 10.354, 16.187]]}, "structure_after_r2SCAN": {"cell_angstrom": [10.5, 10.5, 29.0], "elements": "Si O O Si O O O O O O O O O O Si O O O O Si O Si O Si O O O Si O O Si O Si Si O O O O O Si O O Si Si Si Si Si O O O O O O Si Si O O O Si Si Si Si O O O O O O Si Si O O O O Hf O O Hf Hf O O Hf O O O O O Hf Hf O O Hf Hf O O Hf O O O O O Hf O O O Hf Hf Hf O O Hf O O O Hf O O O O O O O O Hf O Hf Hf Hf Hf O O O O O O O O Hf Hf Hf Hf O O O Ga Ba Ga O O Ga O Ga O O O O O O Ga O Ga Ba O", "tags": "1001111100110100100000001010110110011001000101000001100100111100111110012212212222211111122211212111212122211212122211221122112121112212122211111111111111111111111", "positions_angstrom": [[5.363, 5.194, 10.119], [6.033, 1.217, 6.484], [3.886, 8.082, 8.8], [3.572, 2.324, 15.55], [2.665, 10.383, 14.23], [0.188, 6.795, 14.464], [10.136, 0.807, 9.715], [6.839, 5.098, 10.919], [4.447, 2.524, 8.211], [1.002, 2.716, 5.447], [2.617, 3.322, 12.44], [4.37, 1.37, 11.902], [8.086, 0.843, 8.17], [1.374, 7.761, 9.9], [3.244, 1.565, 8.74], [6.092, 9.52, 8.016], [0.283, 4.411, 13.226], [9.304, 9.105, 8.219], [6.905, 5.936, 6.213], [1.547, 9.244, 6.051], [5.449, 5.414, 8.463], [9.769, 4.477, 8.68], [0.288, 3.91, 7.58], [2.596, 6.413, 6.174], [6.732, 0.271, 12.376], [10.462, 9.365, 5.772], [8.103, 9.765, 10.372], [6.982, 0.121, 7.186], [6.64, 3.64, 15.499], [4.573, 3.849, 10.644], [2.14, 1.703, 6.062], [8.056, 5.117, 13.526], [3.645, 2.69, 11.338], [4.805, 9.402, 8.987], [7.857, 9.764, 6.118], [9.02, 3.257, 9.394], [4.31, 8.757, 13.027], [8.753, 5.523, 7.99], [1.642, 5.239, 5.576], [0.989, 3.117, 12.534], [5.622, 3.816, 6.312], [9.032, 7.354, 6.155], [8.516, 5.862, 6.426], [7.52, 1.708, 12.636], [4.952, 2.414, 6.66], [9.73, 2.222, 10.421], [9.152, 8.893, 6.584], [4.192, 6.049, 6.155], [2.104, 0.169, 5.51], [2.278, 7.878, 5.469], [9.487, 4.816, 5.565], [2.732, 2.061, 10.146], [1.647, 6.241, 12.051], [5.515, 5.344, 6.827], [2.284, 7.912, 8.552], [5.419, 9.458, 10.486], [2.138, 6.531, 7.729], [2.01, 1.713, 7.698], [8.955, 10.369, 9.142], [0.283, 6.032, 13.055], [0.652, 6.555, 10.732], [6.86, 4.682, 12.498], [3.814, 0.082, 8.578], [1.738, 9.137, 7.655], [0.168, 5.41, 9.704], [0.467, 3.03, 10.999], [4.658, 6.5, 10.76], [7.993, 1.49, 14.179], [6.831, 9.536, 11.305], [0.465, 4.179, 5.99], [3.65, 2.209, 5.713], [6.929, 8.161, 12.161], [7.633, 10.27, 22.875], [2.386, 3.259, 22.892], [7.947, 8.53, 18.836], [2.386, 10.263, 22.88], [4.829, 6.756, 22.942], [2.629, 8.532, 18.766], [6.258, 3.259, 21.401], [10.073, 3.263, 22.938], [7.633, 3.266, 22.869], [1.013, 10.264, 21.409], [10.075, 6.766, 22.932], [1.272, 1.392, 17.424], [3.805, 10.346, 18.947], [1.291, 8.342, 17.265], [3.721, 3.406, 18.783], [5.356, 3.27, 17.647], [7.821, 5.116, 18.747], [2.385, 6.766, 22.891], [4.829, 3.254, 22.936], [1.015, 3.265, 21.418], [2.333, 4.993, 18.867], [1.0, 5.01, 17.33], [10.398, 5.014, 21.123], [5.356, 10.205, 17.417], [2.422, 8.511, 20.929], [6.138, 5.097, 17.568], [6.54, 10.301, 19.173], [6.593, 8.505, 17.312], [7.67, 8.513, 20.924], [10.361, 6.768, 17.494], [10.396, 8.515, 21.117], [1.205, 6.761, 19.269], [2.425, 5.016, 20.936], [8.928, 8.514, 22.506], [3.677, 1.506, 22.514], [7.984, 1.498, 18.811], [4.017, 8.632, 17.188], [7.671, 5.021, 20.92], [2.652, 1.501, 18.817], [4.828, 10.256, 22.939], [9.24, 8.494, 17.169], [10.074, 10.264, 22.932], [8.924, 1.514, 22.503], [7.668, 1.514, 20.917], [9.266, 1.34, 17.274], [6.531, 6.855, 19.283], [10.397, 1.517, 21.119], [5.142, 1.507, 21.117], [1.299, 10.157, 19.24], [9.097, 6.732, 19.073], [5.147, 5.01, 21.126], [3.677, 8.506, 22.514], [6.545, 3.249, 19.302], [5.274, 6.975, 17.493], [8.925, 5.014, 22.506], [10.493, 10.191, 17.486], [6.259, 10.26, 21.406], [1.244, 3.23, 19.288], [3.97, 1.551, 17.0], [0.502, 1.711, 13.124], [2.421, 1.518, 20.929], [5.145, 8.508, 21.124], [9.071, 10.209, 19.098], [7.635, 6.765, 22.885], [9.002, 3.433, 18.648], [1.016, 6.764, 21.414], [6.264, 6.76, 21.411], [3.68, 5.007, 22.519], [10.52, 3.04, 17.28], [8.67, 5.626, 16.807], [4.911, 6.509, 15.617], [3.66, 6.555, 18.634], [4.134, 0.141, 13.199], [8.323, 9.0, 14.6], [5.291, 4.887, 14.918], [10.592, 10.234, 15.456], [5.516, 5.432, 13.163], [5.205, 7.468, 12.133], [9.889, 6.747, 11.815], [1.172, 0.882, 14.552], [6.544, 1.638, 17.314], [4.084, 3.859, 15.944], [6.63, 3.063, 12.579], [2.023, 2.418, 15.261], [9.752, 3.419, 15.593], [8.659, 1.839, 11.55], [6.489, 1.623, 15.215], [4.685, 1.778, 14.49], [8.399, 4.497, 15.232], [2.605, 7.916, 14.793], [6.063, 10.346, 15.553]]}, "run_times": ["melt and quench of 2 cells with the learned potential PET-MAD, 64 runs (163 atoms): 2,168 to 7,586 s each on 4 vCPUs (AMD EPYC, Intel Xeon).", "r²SCAN relaxation, 128 runs (163 atoms): 116 to 710 s each on 16 vCPUs (AMD EPYC, Intel Xeon).", "HSE06 single point, 4 runs (163 atoms): 454 to 679 s each on 16 vCPUs (AMD EPYC)."]}